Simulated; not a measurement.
{"formula": "Na2SeO4", "space_group": "Fddd", "property": "lattice thermal conductivity", "of": {"temperature_K": 300}, "method": {"name": "the phonons' Boltzmann equation with three-phonon, four-phonon and isotope scattering, and wave-like tunnelling between branches, on forces from r²SCAN", "program": "The DFT code, and phono3py 4.13, with our own scripts for the force constants, the four-phonon rates and the isotopes' scattering", "known_error": "In our test of r²SCAN near 300 K on 7 crystals with such strongly damped phonons, it was typically a factor of 1.4 from the measured value, and mostly too low. Our first tests had four-phonon rates from the quartic constants alone. With this record's method, on r²SCAN's or r²SCAN+rVV10's forces from the DFT code, 68 crystals' conductivities near 300 K lay a median of 12% above their measured values, and missed them by a factor of 1.3 on average. Most of those have no molecular ion."}, "notes": ["The conductivity is a mean over directions, for the perfect lattice as it is at 0 K, whether or not that survives to this temperature.", "The force constants were fitted to the forces in 100 randomly displaced supercells, with Born charges found by perturbation theory with r²SCAN.", "The strongest bonds set the cubic forces' share, which says little of a loosely held atom.", "The carriers' medians are weighted by the heat that each mode carries, and that of the free path needn't be the product of the other two. These medians follow whichever modes still carry the heat, so more scattering can raise them.", "Branches are counted from the lowest at each wavevector.", "The phonons' mesh has 540 wavevectors, and a listed mode's share of the heat is that of all its equivalent wavevectors together. The modes nearest Γ also stand for the longer waves that the mesh misses, so their shares, and those of the lowest frequencies, depend on the mesh. The four-phonon rates are sampled at random, so the lifetime and share of a mode that is scattered mostly that way can be far off.", "Tunnelling between branches is in the conductivity, and is left out of the shares of the heat and of the medians.", "Wavevectors q are in the reciprocal axes of the conventional cell.", "The remaining notes are on the crystal's structure and ground state.", "The gap in r²SCAN is typically 20 to 30% too narrow, by our tests."], "caution": "Some of these results are doubtful; see the notes after them.", "values": {"conductivity_W_per_m_K": 1.9, "conductivity_by_axis_W_per_m_K": {"a": 1.7, "b": 1.8, "c": 2.2}, "isotopically_pure_conductivity_W_per_m_K": 1.9, "conductivity_in_100_nm_grains_W_per_m_K": 1.7, "conductivity_by_axis_within_one_100_nm_grain_W_per_m_K": {"a": 1.4, "b": 1.6, "c": 2.0}, "frequency_below_which_heat_is_carried_in_100_nm_grains_cm-1": {"50%": 61, "90%": 185}, "percent_of_heat_by_the_lowest_three_branches_in_100_nm_grains": 68, "lattice_thermal_diffusivity_mm2_per_s": 0.81, "isochoric_heat_capacity_MJ_per_m3_K": 2.32, "heat_carriers": {"median_free_path_nm": 8.6, "median_speed_km_per_s": 2.3, "median_lifetime_ps": 3.5, "percent_of_heat_capacity_that_carries_half_the_heat": 1.4}, "frequency_below_which_heat_is_carried_cm-1": {"50%": 57, "90%": 165}, "percent_of_heat_by_frequency_cm-1": {"0 to 50": 38, "50 to 100": 42, "100 to 150": 9, "150 to 200": 4, "200 to 250": 2, "250 to 300": 0, "300 to 350": 0, "over 350": 5}, "percent_of_heat_by_branch": {"1": 26, "2": 24, "3": 22, "4": 3, "5": 3, "6": 2, "7 to 42": 20}, "modes_that_carry_the_most_heat": [{"branch": 3, "at": "q = (0, 1/5, 0)", "equivalent_wavevectors": 2, "frequency_cm-1": 30, "speed_km_per_s": 4.4, "lifetime_ps": 14, "percent_of_heat": 2.3}, {"branch": 3, "at": "q = (1/9, 1/5, 1/3)", "equivalent_wavevectors": 8, "frequency_cm-1": 58, "speed_km_per_s": 4.4, "lifetime_ps": 3.8, "percent_of_heat": 2.3}, {"branch": 3, "at": "q = (0, 1/5, 1/3)", "equivalent_wavevectors": 4, "frequency_cm-1": 54, "speed_km_per_s": 5.2, "lifetime_ps": 4.4, "percent_of_heat": 2.2}, {"branch": 1, "at": "q = (1/9, 0, 0)", "equivalent_wavevectors": 2, "frequency_cm-1": 15, "speed_km_per_s": 2.4, "lifetime_ps": 50, "percent_of_heat": 2.1}, {"branch": 1, "at": "q = (0, 1/5, 1/3)", "equivalent_wavevectors": 4, "frequency_cm-1": 29, "speed_km_per_s": 2.6, "lifetime_ps": 17, "percent_of_heat": 2.0}, {"branch": 2, "at": "q = (0, 0, 1/3)", "equivalent_wavevectors": 2, "frequency_cm-1": 23, "speed_km_per_s": 2.4, "lifetime_ps": 28, "percent_of_heat": 2.0}, {"branch": 3, "at": "q = (1/9, 0, 1/3)", "equivalent_wavevectors": 4, "frequency_cm-1": 55, "speed_km_per_s": 4.8, "lifetime_ps": 4.4, "percent_of_heat": 1.9}, {"branch": 2, "at": "q = (0, 1/5, 1/3)", "equivalent_wavevectors": 4, "frequency_cm-1": 33, "speed_km_per_s": 3.5, "lifetime_ps": 8.2, "percent_of_heat": 1.9}], "heat_capacity_weighted_anharmonic_linewidth_percent_of_frequency": 4.8, "cubic_forces_at_classical_thermal_displacements_percent_of_harmonic": 17, "four_phonon_percent_of_heat_carrying_phonons_scattering": 16, "tunnelling_percent_of_conductivity": 20}, "structure": {"origin_choice": 2, "cell": {"a": 6.091, "b": 10.09, "c": 12.549}, "sites": [["Na", "16f", 0.125, 0.4403, 0.125], ["Se", "8a", 0.125, 0.125, 0.125], ["O", "32h", 0.03, 0.2763, 0.4477]], "relaxed_in": "r²SCAN", "starting_structure": "a measured one from the Crystallography Open Database"}, "ground_state": {"method": "r²SCAN", "program": "dft", "energy_above_hull_meV_per_atom": 0, "magnetic_order": "none"}, "notes_on_the_results": {"notes": ["The isotopes' scattering is by Tamura's formula, with each atom's density of modes from our own sum over 23,809 wavevectors, in place of phono3py's widths.", "The four-phonon rates are our own sum of the golden rule. Beside the quartic constants, their amplitude has the cubic ones in second order, which cancel much of the quartic term where stiff bonds swing.", "Resonances, which the three-phonon rates already count, are subtracted from the four-phonon ones, and a rate that then falls below zero is set to zero.", "The conductivity along c may not be converged, since the mesh of phonons has no more wavevectors along c than the coarser one that checks it.", "The conductivity would be 19% higher without four-phonon scattering, and 1% higher in the relaxation-time approximation.", "Our own correction for the longest sound waves, which phono3py's mesh samples poorly, gives 10% of the conductivity.", "The grains' walls are taken to scatter every phonon. The conductivity in grains includes 0.37 W/(m K) of tunnelling, which was calculated again with the walls' scattering added to the modes' widths. The values by axis within one grain include tunnelling.", "Tunnelling isn't calculated again for the mean values without four-phonon scattering and with one isotope of each element, but is held at 0.37 W/(m K).", "By the fitted force constants, the lowest optical mode at Γ is 77 cm⁻¹, moving the atoms mostly along a, with 38% of its kinetic energy on Se, 34% on O and 28% on Na; and the lowest mode of the waves that double the cell, at the zone-boundary point q = (0, 0, 1), is 50 cm⁻¹, moving the atoms mostly along b, with 39% of its kinetic energy on Se, 31% on O and 29% on Na. A mode can be low because its atoms are heavy, so these shares needn't show which atom is held most loosely.", "At 300 K its phonons are strongly damped. Heat then also shifts their frequencies, which is left out, and can change the value by a third or more.", "A separate calculation of its harmonic spectrum, by frozen waves, found no imaginary mode at its own wavevectors.", "The remaining notes are on the crystal's structure and ground state.", "Learned potentials relaxed some other structures of this formula and put them higher, and DFT didn't calculate them, so one may still be lower."]}, "run_times": {"this_property": ["Drawing of randomly displaced supercells: 1 s on 4 vCPUs (AMD EPYC).", "r²SCAN single point, 76 runs: from 9 s (56 atoms, 2×2×2 k-mesh) to 26 s (70 atoms, 6 k-points) on 16 vCPUs (AMD EPYC), summing to 17 min.", "r²SCAN single point, 28 runs: from 10 s (42 atoms, 4 k-points) to 24 s (42 atoms, 2×2×2 k-mesh) on 4 vCPUs (AMD EPYC), summing to 7.7 min.", "r²SCAN DFPT permittivity and Born charges with their ground state (14 atoms, 48 k-points, further k-points of its own for the field's response): 10 s on 16 vCPUs (AMD EPYC).", "phono3py and our own script, phonon Boltzmann transport with three-phonon scattering and randomly sampled four-phonon processes, after a fit of force constants to given forces (14 atoms, 540 three-phonon q-points): 12 min on 16 vCPUs (AMD EPYC).", "Together these used 8.3 vCPU-hours."]}}